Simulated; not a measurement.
{"formula": "CePa2Pu3N6", "space_group": "C2/m", "property": "band gap", "method": {"name": "HSE06, without phonons or spin–orbit coupling", "program": "dft", "known_error": "In our tests HSE06 left no gap in two magnets that are measured to have one of about 1 eV or more."}, "notes": ["The calculation keeps the crystal's symmetry, so it could miss a gap that needs orbitals or charges to order, or atoms to pair.", "The remaining notes are on the crystal's structure and ground state.", "Few compounds of Pa have been made, so a missing competing phase is likelier than usual.", "r²SCAN leaves the 4f electron of trivalent Ce at the Fermi level, which can make an insulator a metal. A partly filled 4f shell has several states in r²SCAN, and a calculation can end in one that is up to 0.1 eV per atom above the lowest.", "A partly filled 5f shell has several states in r²SCAN, and a calculation can end in one that is up to 0.1 eV per atom above the lowest, with another gap and another ranking of the magnetic orders. In our tests, r²SCAN's volumes for metals with moments on plutonium ran from 6% too small to 10% too large.", "The ground state's moments on plutonium are the spins alone, without the orbital moments that spin–orbit coupling brings. The real moments on plutonium, and their order, may be quite different, and in many such metals they vanish.", "DFT can miss strong correlation in the 5f bands of protactinium and plutonium, so the real states at the Fermi level may be quite different.", "r²SCAN can give a metal moments that are too large, or that the real one lacks, and can choose the wrong order."], "caution": "Some of these results are doubtful; see the notes after them.", "structure": {"cell": {"a": 6.098, "b": 10.557, "c": 6.132, "beta": 109.34}, "sites": [["Ce", "2a", 0, 0, 0], ["Pa", "4g", 0, 0.3329, 0], ["Pu", "2d", 0, 0.5, 0.5], ["Pu", "4h", 0, 0.1641, 0.5], ["N", "4i", 0.2733, 0, 0.7723], ["N", "8j", 0.248, 0.3259, 0.7677]], "relaxed_in": "r²SCAN", "starting_structure": "a calculated one from the Alexandria database"}, "values": {"band_gap_eV": 0.0}, "ground_state": {"method": "r²SCAN", "program": "dft", "energy_above_hull_meV_per_atom": 0, "band_gap_eV": 0.0, "band_gap_with_spin_orbit_eV": 0.0, "magnetic_order": "ferromagnetic"}, "notes_on_the_results": {"notes": ["Neither spin has a gap at the Fermi level in HSE06.", "HSE06's state is the lower of two that were found with the d or f orbitals filled differently, by 8 meV per atom.", "The remaining notes are on the crystal's structure and ground state.", "Spin–orbit coupling takes the ground state's density of states at the Fermi level from 0.34 to 0.46 per eV per atom."]}, "run_times": {"this_property": ["HSE06 single point with band energies, 2 runs (12 atoms, 84 k-points, bands at 13 k-points, spin-polarised): 17 to 78 min each on 16 vCPUs (Intel Xeon).", "PBEsol+U single point, with its SCF unconverged (12 atoms, 18 k-points, spin-polarised): 94 s on 4 vCPUs (Intel Xeon).", "PBEsol+U single point, 3 runs (12 atoms, 18 k-points, spin-polarised): 38 s to 5.2 min each on 4 vCPUs (Intel Xeon), summing to 6.7 min.", "PBEsol+U search for the lowest filling of the orbitals (12 atoms, 18 k-points, spin-polarised, light settings): 4.9 min on 4 vCPUs (Intel Xeon).", "HSE06 single point with band energies, with its SCF unconverged, 4 runs (12 atoms, 84 k-points, bands at 13 k-points, spin-polarised): 3.0 to 8.9 min each on 16 vCPUs (Intel Xeon), summing to 20 min.", "Together these used 32 vCPU-hours."]}}